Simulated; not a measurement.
{"material": "amorphous La₂O₃", "defect": "interstitial O", "method": "These results are calculated by density functional theory, in the hybrid HSE06 unless a key names another functional. The film is modelled by 6 periodic cells, with no surface, which were chosen from 9 for a low energy and a wide gap. First the learned potential PET-MAD-S 1.6 quenched them from the melt at about 400 K/ps, with springs to keep hot anions from pairing. r²SCAN then aged each by keeping whichever of over 100 local disturbances lowered it, and r²SCAN+rVV10 relaxed it to zero stress. Plain r²SCAN then relaxed its atoms once more. Each site is a random hollow of a cell. The film only relaxes about the defect, and isn't melted or annealed with it. The search can move the defect by a bond or more, and to another place at each charge. Our plane-wave PAW DFT code relaxed each charge at fixed volume and spin, first in r²SCAN (500 eV) from distorted starts and from the neighbouring charges' structures, and then in HSE06 (450 eV) from the best of those, at Γ. Spin–orbit coupling and zero-point motion are left out. Charged cells have Kumagai and Oba's correction, and vertical levels that of Gake et al., both in our own code, with the film's dielectric constants from perturbation theory in r²SCAN, at Γ in one to three of its cells.", "known_error": "In our tests, mostly on vacancies, H and main-group guests in oxides and nitrides, a site's thermodynamic level in HSE06 moved by 0.05 eV in VASP at the same structures (root mean square), by 0.2 in a cell four times as large, and by 0.2 with 60% more starts, which moved a mean of six sites by 0.1. Most hardly moved, and a few by 1 eV or more. Those starts moved HSE06's vertical levels by 0.4 eV, and formation energies in both HSE06 and r²SCAN by 0.2, apart from two sites in Si₃N₄. Where we compared them, HSE06's gaps of such cells lay from about 1.5 eV under measured ones (SiO₂ and AlN) to about 1 over (Nb₂O₅), so whether a level near an edge is in a real film's gap isn't settled.", "check_against_measurements": "In HSE06, eleven vertical levels in amorphous oxides were 0.9 eV from measured absorption, photoemission and detrapping energies (root mean square), which misses our bar of 0.6, though an absorption also has the attraction that these leave out. The error in a change was 1.2 eV, against 2.1 for predicting none. HSE06's thermodynamic levels in two silicate glasses failed against redox potentials in melts: under 80% of pairs were in order, and changes were worse than predicting none. A melt compensates each charge and these cells don't, and the errors follow the defect's charge, by about 1 eV for each unit.", "definitions": "A level is the Fermi level at which two relaxed charges are equal in energy, whatever barrier lies between them. A vertical level keeps the atoms of its first charge, and has no attraction between electron and hole. Each method's edges are its own highest filled and lowest empty levels of the same cell with nothing added. They can be tail states, and they and the film's own traps can lie on the miscoordinated atoms that a fast quench leaves. U is the level at which a charge gains an electron less that at which it loses one. It is given only at sites where every carrier is on or beside the defect, so its mean needn't be the difference of the mean levels. A carrier counts as spread if under about half of it lies in a sphere of 15 atoms' volume. So small a cell can't hold a shallow, hydrogen-like state. A state with no unpaired electron is spin-restricted. Each method has its own state of each charge, which is the lowest that it found, except that one with a spread carrier has to be 0.7 eV lower to count, and one with a carrier trapped elsewhere 0.5 eV. Charges that weren't tried can be lower, as the film itself can trap further carriers. A bond is any contact within 0.45 Å of the covalent radii's sum that no third atom bridges at over 80°. Formation energies have the Fermi level at the method's own valence edge, and exchange atoms with O₂ molecules. They leave out what the glass itself gained, where undoing the defect shows a gain. An atom's spin or share is that in its Voronoi cell.", "charges_tried": ["+1", "0", "−1", "−2"], "site": "6 of 6", "place_angstrom": [6.01, 11.52, 5.33], "the_host_cells_atoms_by_number_of_bonds_in_r2scan": {"La": {"5": 3, "6": 23, "7": 14, "8": 2}, "O": {"3": 3, "4": 44, "5": 16}}, "structure_before_relaxing_made_from_the_r2scan_host": {"lattice_angstrom": [[11.763, 0.133, 0.508], [0.148, 12.619, -0.641], [0.507, -0.644, 12.442]], "positions_angstrom": {"La1": [4.9, 6.65, 0.11], "La2": [3.25, 6.05, 3.95], "La3": [11.26, 0.66, 9.32], "La4": [10.27, 8.8, 2.62], "La5": [2.39, 3.33, 6.77], "La6": [8.41, 4.09, 10.87], "La7": [2.24, -0.14, 11.68], "La8": [8.56, 5.63, 2.0], "La9": [11.44, 1.19, 5.77], "La10": [11.15, 10.33, 11.17], "La11": [7.39, 9.09, 0.15], "La12": [10.57, 4.49, 8.13], "La13": [5.77, 4.69, 7.75], "La14": [5.37, 11.52, 13.13], "La15": [9.02, 0.75, 11.76], "La16": [5.88, 3.0, 1.33], "La17": [10.83, 2.67, 1.48], "La18": [8.22, 11.24, 5.18], "La19": [4.63, 0.29, 8.05], "La20": [3.09, 0.0, 4.68], "La21": [10.42, 10.08, 7.62], "La22": [5.29, 2.91, 4.64], "La23": [7.67, 7.21, 9.2], "La24": [2.41, 2.78, 2.23], "La25": [2.46, 9.59, 0.31], "La26": [1.73, 9.49, 4.25], "La27": [8.2, 12.56, 1.99], "La28": [4.46, 2.84, 10.71], "La29": [0.79, 7.15, 7.1], "La30": [11.17, 6.83, 11.3], "La31": [8.42, 7.64, 5.76], "La32": [1.03, 3.37, 10.28], "La33": [7.15, 10.84, 9.11], "La34": [8.69, 2.94, 4.54], "La35": [11.38, 5.59, 4.7], "La36": [5.13, 8.79, 6.54], "La37": [3.19, 6.36, 9.71], "La38": [1.31, 6.09, 0.81], "La39": [11.7, 11.97, 2.15], "La40": [7.97, 1.79, 7.76], "La41": [2.54, 10.24, 7.99], "La42": [5.28, 9.07, 2.79], "O43": [1.47, 4.91, 2.9], "O44": [10.33, 1.34, 3.71], "O45": [7.55, 0.8, 4.77], "O46": [3.27, 7.17, 1.8], "O47": [4.41, 1.22, 3.04], "O48": [1.11, 7.24, 4.57], "O49": [9.79, 9.48, 5.41], "O50": [9.73, 9.42, 0.28], "O51": [0.74, 4.85, 6.16], "O52": [6.69, 0.79, 0.65], "O53": [1.86, 7.25, 11.5], "O54": [3.02, 7.94, 7.86], "O55": [6.02, 2.31, 9.01], "O56": [9.95, 2.95, 6.5], "O57": [3.56, 10.74, 2.41], "O58": [0.97, 1.09, 1.41], "O59": [6.95, 3.37, 6.25], "O60": [11.13, 8.57, 9.47], "O61": [6.77, 7.31, 1.73], "O62": [8.06, 9.31, 7.71], "O63": [3.36, 11.28, 6.01], "O64": [6.32, 3.8, 12.03], "O65": [1.75, 2.03, 4.67], "O66": [10.68, 6.77, 1.2], "O67": [4.11, 1.57, 6.24], "O68": [8.5, 3.43, 0.53], "O69": [10.13, 4.22, 3.13], "O70": [8.18, 4.81, 8.68], "O71": [12.67, 11.51, 9.62], "O72": [6.72, 9.39, 4.86], "O73": [3.74, 2.07, 0.28], "O74": [3.93, 10.87, 11.56], "O75": [0.88, 9.51, 6.49], "O76": [3.46, 4.86, 11.63], "O77": [0.66, 9.4, 2.09], "O78": [10.22, 12.44, 6.68], "O79": [3.91, 8.33, 4.59], "O80": [7.13, 3.88, 3.13], "O81": [4.99, 10.53, 8.24], "O82": [4.28, 4.15, 2.76], "O83": [9.38, 6.87, 3.82], "O84": [7.45, 9.13, 10.51], "O85": [1.0, 11.84, 3.81], "O86": [10.2, 6.61, 6.96], "O87": [9.74, 0.25, 0.97], "O88": [6.65, 10.83, 1.75], "O89": [8.63, 6.46, 11.32], "O90": [9.62, 11.54, 9.63], "O91": [4.85, 8.98, 0.29], "O92": [0.86, 3.81, 0.19], "O93": [3.5, 4.12, 8.79], "O94": [6.42, 6.92, 7.04], "O95": [0.72, 11.12, -0.45], "O96": [9.54, 11.03, 2.99], "O97": [9.22, 2.01, 9.71], "O98": [11.63, 1.48, 11.48], "O99": [3.16, 1.04, 9.76], "O100": [0.98, 5.73, 9.03], "O101": [10.74, 4.51, 10.67], "O102": [6.94, -0.33, 7.74], "O103": [5.66, 6.17, 9.94], "O104": [4.16, 4.63, 5.79], "O105": [12.28, 2.61, 8.56], "O106": [6.01, 11.52, 5.33]}}, "gap_in_hse06_ev": 4.62, "gap_in_r2scan_ev": 3.64, "levels": [{"charges": "+1/0", "above_valence_edge_in_hse06_ev": 0.85, "below_conduction_edge_in_hse06_ev": 3.77, "above_valence_edge_in_r2scan_ev": 0.19, "notes_on_hse06": ["Here a carrier lies mainly on the film's atoms beyond the defect's first neighbours at charge +1, in a trap that the film has anyway or that the defect made, or the defect has moved."]}, {"charges": "0/−1", "above_valence_edge_in_hse06_ev": 2.02, "below_conduction_edge_in_hse06_ev": 2.6, "above_valence_edge_in_r2scan_ev": 1.06}, {"charges": "−1/−2", "above_valence_edge_in_hse06_ev": 0.99, "below_conduction_edge_in_hse06_ev": 3.64, "above_valence_edge_in_r2scan_ev": 0.26}, {"charges": "0/−2", "above_valence_edge_in_hse06_ev": 1.51, "below_conduction_edge_in_hse06_ev": 3.12, "above_valence_edge_in_r2scan_ev": 0.66}], "vertical_levels": [{"from_charge": "−1", "to_charge": "−2", "above_valence_edge_in_hse06_ev": 2.46, "below_conduction_edge_in_hse06_ev": 2.17}], "u_by_charge_in_hse06_ev": {"−1": -1.04}, "states_in_hse06": [{"charge": "+1", "unpaired_electrons": 1, "carriers": "some trapped elsewhere in the film", "lowest_of_the_charges_tried_at_fermi_levels": "below 0.85 eV", "formation_energy_in_hse06_ev": -1.14, "formation_energy_in_r2scan_ev": -0.64, "correction_included_in_hse06_ev": 0.11, "bonds_of_the_added_O": "O at 1.47, La at 2.50, La at 2.60, La at 2.63, La at 2.88 Å", "O_atoms_that_moved_over_1.2_angstrom_and_may_have_moved_the_defect": 1, "new_bonds_between_anions": ["O63–O106 at 1.47 Å"], "atoms_with_most_spin": [{"atom": "O91", "spin": 0.67, "from_the_added_atom_angstrom": 5.9, "bonds": "La at 2.39, La at 2.45, La at 2.59, La at 2.79 Å"}, {"atom": "O46", "spin": 0.32, "from_the_added_atom_angstrom": 5.3, "bonds": "La at 2.44, La at 2.64, La at 2.66, La at 2.73, La at 2.83 Å"}], "other_minima": [{"uncorrected_energy_over_this_in_hse06_ev": 0.16, "unpaired_electrons": 1}], "unpaired_electrons_tried_in_either_method": [1, 3], "starts": {"HSE06": 3, "r²SCAN": 29}, "largest_force_ev_per_angstrom": 0.026, "relaxed_positions_of_atoms_that_moved_over_0.15_angstrom": {"La1": [4.98, 6.53, 0.01], "O46": [3.44, 7.42, 1.68], "O63": [2.69, 11.98, 6.44], "O84": [7.22, 9.05, 10.53], "O88": [6.59, 10.79, 1.59], "O91": [4.66, 8.89, 0.28], "O106": [3.37, 10.89, 5.73]}}, {"charge": "0", "unpaired_electrons": 0, "carriers": "on or beside the defect", "lowest_of_the_charges_tried_at_fermi_levels": "above 0.85 eV and below 1.51 eV", "formation_energy_in_hse06_ev": -0.29, "formation_energy_in_r2scan_ev": -0.45, "bonds_of_the_added_O": "O at 1.47, La at 2.50, La at 2.59, La at 2.65, La at 2.85 Å", "O_atoms_that_moved_over_1.2_angstrom_and_may_have_moved_the_defect": 1, "new_bonds_between_anions": ["O63–O106 at 1.47 Å"], "other_minima": [{"uncorrected_energy_over_this_in_hse06_ev": 0.18, "unpaired_electrons": 0}], "unpaired_electrons_tried_in_either_method": [0, 2], "starts": {"HSE06": 3, "r²SCAN": 27}, "largest_force_ev_per_angstrom": 0.044, "relaxed_positions_of_atoms_that_moved_over_0.15_angstrom": {"O63": [2.7, 11.96, 6.44], "O106": [3.37, 10.86, 5.72]}}, {"charge": "−1", "unpaired_electrons": 1, "carriers": "on or beside the defect", "formation_energy_in_hse06_ev": 1.74, "formation_energy_in_r2scan_ev": 0.61, "correction_included_in_hse06_ev": 0.01, "bonds_of_the_added_O": "La at 2.37, La at 2.40, La at 2.60, La at 2.67, La at 3.13 Å", "O_atoms_that_moved_over_1.2_angstrom_and_may_have_moved_the_defect": 2, "atoms_with_most_spin": [{"atom": "O63", "spin": 0.87, "from_the_added_atom_angstrom": 2.8, "bonds": "La at 2.56, La at 2.66, La at 2.86, La at 2.91 Å"}], "other_minima": [{"uncorrected_energy_over_this_in_hse06_ev": 0.06, "unpaired_electrons": 1}], "unpaired_electrons_tried_in_either_method": [1], "starts": {"HSE06": 2, "r²SCAN": 26}, "largest_force_ev_per_angstrom": 0.033, "relaxed_positions_of_atoms_that_moved_over_0.15_angstrom": {"La41": [2.46, 10.36, 7.83], "O63": [1.66, 12.83, 6.52], "O79": [3.98, 8.17, 4.52], "O106": [3.43, 10.8, 5.71]}}, {"charge": "−2", "unpaired_electrons": 0, "lowest_of_the_charges_tried_at_fermi_levels": "above 1.51 eV", "formation_energy_in_hse06_ev": 2.72, "formation_energy_in_r2scan_ev": 0.87, "correction_included_in_hse06_ev": 0.1, "bonds_of_the_added_O": "La at 2.32, La at 2.33, La at 2.56, La at 2.76 Å", "O_atoms_that_moved_over_1.2_angstrom_and_may_have_moved_the_defect": 3, "unpaired_electrons_tried_in_either_method": [0], "starts": {"HSE06": 3, "r²SCAN": 16}, "largest_force_ev_per_angstrom": 0.025, "relaxed_positions_of_atoms_that_moved_over_0.15_angstrom": {"La2": [3.28, 5.75, 4.07], "La3": [11.53, 0.83, 9.21], "La4": [10.4, 8.7, 2.74], "La9": [11.54, 0.98, 5.82], "La14": [5.45, 11.41, 13.29], "La18": [7.9, 11.12, 4.92], "La20": [3.02, -0.08, 4.79], "La21": [10.3, 10.24, 7.5], "La22": [5.43, 2.67, 4.64], "La23": [7.52, 7.23, 9.3], "La25": [2.46, 9.65, 0.17], "La26": [1.74, 9.39, 3.94], "La27": [8.32, 12.53, 1.89], "La32": [1.03, 3.53, 10.36], "La36": [4.89, 8.75, 6.51], "La39": [11.7, 11.96, 2.0], "La40": [8.11, 1.6, 7.77], "La41": [2.31, 10.61, 7.48], "La42": [5.17, 8.9, 2.79], "O44": [10.25, 1.26, 3.56], "O45": [7.45, 0.8, 4.57], "O47": [4.32, 1.07, 3.09], "O48": [0.41, 7.48, 3.55], "O49": [9.51, 9.54, 5.43], "O50": [9.73, 9.47, 0.14], "O51": [1.43, 5.3, 5.82], "O54": [2.92, 8.07, 7.84], "O55": [6.08, 2.11, 9.07], "O56": [10.1, 2.9, 6.51], "O59": [7.07, 3.21, 6.31], "O62": [8.04, 9.19, 7.82], "O63": [1.51, 12.72, 6.42], "O72": [6.6, 9.2, 4.86], "O73": [3.78, 2.24, 0.3], "O74": [4.01, 10.95, 11.68], "O75": [0.72, 9.46, 6.22], "O77": [0.71, 9.55, 1.79], "O79": [3.76, 8.02, 4.57], "O81": [4.85, 10.65, 8.14], "O82": [4.34, 3.97, 2.86], "O83": [9.23, 6.83, 3.87], "O84": [7.33, 9.17, 10.6], "O85": [1.01, 11.73, 3.59], "O86": [10.33, 6.41, 6.79], "O87": [9.76, 0.26, 0.79], "O88": [6.7, 10.76, 1.92], "O90": [9.46, 11.54, 9.56], "O92": [0.74, 3.97, 0.26], "O95": [0.76, 11.15, -0.62], "O98": [11.74, 1.6, 11.44], "O102": [6.96, -0.44, 7.61], "O104": [4.36, 4.42, 5.8], "O105": [12.3, 2.99, 8.67], "O106": [3.58, 10.71, 5.52]}}]}